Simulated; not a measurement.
{"title": "On amorphous HfOF₂, one Hf atom takes 2 NH₃", "sort": "ligand addition", "process": "A model of a step in thermal atomic layer etching. Materials and reagents are varied systematically, so this pair needn't be a known or workable etch.", "surface": "amorphous HfOF₂. The reacting atom is one of the top Hf atoms, chosen for its bonds to F. As prepared it has 6 F as neighbours, of which 1 F is terminal. But the starting surface here is a rebuilt form that a search found, 0.24 eV below the prepared one in r²SCAN+rVV10, in which the Hf atom has moved 2.1 Å and has 6 F and 1 O as neighbours.", "notation": "Each energy is that of its equation's right side less the left, so it's negative where energy is released. What isn't in square brackets is a gas.", "series": [{"series": "On fluorides and fluorinated surfaces, a metal atom takes 2 NH₃", "what_changes": "the surface", "here": "amorphous HfOF₂"}, {"series": "On amorphous HfOF₂, one Hf atom takes 2 of a neutral base", "what_changes": "the ligand", "here": "NH₃"}, {"series": "On amorphous HfOF₂, one Hf atom takes one NH₃ after another", "what_changes": "their number", "here": 2}], "method": {"slab": "The slab is the lowest of 16 melts that were quenched within about 25 ps by the learned potential PET-MAD with D3(BJ). Both its sides were relaxed in r²SCAN+rVV10 before its lowest atoms were held. For this record DFT relaxed all but the 36 held atoms of the slab's 104 (Hf₂₆O₂₆F₅₂), in a periodic cell of 11.80 by 11.80 Å at 90° (1.39 nm²) that is 32.5 Å high.", "dft": "Plane-wave PAW DFT in our DFT code, with a cutoff of 570 eV (around which the plane waves fade out), the Γ point alone, Gaussian smearing of 0.02 eV and a dipole correction. Each gas is one molecule in a box, at the same cutoff. Structures were converged on r²SCAN+rVV10's own forces, to 0.03 eV/Å unless a doubt says otherwise, by our optimiser, in which a learned potential only chooses the next point. Each energy is then a single point with a search for lower electronic states, magnetic ones included. The values in HSE06-D3(BJ), rev-vdW-DF2, RPBE and ωB97M-V are such single points on r²SCAN+rVV10's structures, and not those methods' own minima or saddles. RPBE has no dispersion term, so can put a state that dispersion binds, as it does a large adsorbed molecule, far too high.", "search": "Each changed surface was searched with the potential PET-MAD-S 1.6, learned from r²SCAN without spin, with D3(BJ) added, in 144 to 624 relaxations from random starts, short hot dynamics, ligands placed anew and hops of anions. Only forms in which every ligand is whole and bonded to the reacting atom, and no other metal atom has moved by over 1.6 Å, were counted. Those counts include a deeper search, from new starts and with more moves of anions, for the surface with 2 NH₃ on its Hf atom and the surface without its Hf atom and 4 F. The vacancy was also searched without the limit on moves, which gained 0.1 eV at most. More starts were then made from these states' forms and their relatives' (with other ligands, or more or fewer, on this slab or a like one), and most were first relaxed and ranked with a second learned potential. Such a start led DFT to the given form of [the starting surface] and [the surface with 1 NH₃ on its Hf atom]. This record's counts and times leave out that ranking, and the starts that weren't kept. Molecules' shapes and spins were searched with the learned potential OrbMol-v2. DFT relaxed the lowest one or few of each, and its own lowest is given. A lower form may exist."}, "known_errors": ["This sort of step hasn't been checked against measurements on surfaces.", "A search with twice the effort and another seed led DFT to a form of one of the changed surfaces over 0.1 eV lower in 11 of 46 repeated cases (by up to 1.33 eV). Those repeats were made without any deeper search. On halides, slabs with 1.5 to 2.1 times the atoms changed 12 cases' energies by 0.076 eV on average (2.1% of their mean size), and by at most 0.22. VASP, on the same structures and where it found the same total moments, changed 26 cases' energies by 0.035 eV on average (1.3% of their mean size), and by at most 0.18. A finer k-mesh changed 24 cases' energies by 0.007 eV on average (0.2% of their mean size), and by at most 0.08.", "With two or more ligands on the atom, one search alone can miss a far lower form. ", "Molecules and crystals passed our check of the changes between like cases, against measured or tabulated enthalpies, which include the vibrations that these energies lack. r²SCAN+rVV10's mean errors, with their shares of the enthalpies' mean size, were 0.17 eV (5%) for 19 sublimations of halides, 0.10 eV (9%) for 13 gaseous dimers and adducts, 0.31 eV (33%) for 9 gas reactions that each exchange two to four F for Cl (half of it from InF₃ alone) and 0.33 eV (35%) for 4 reactions that form gaseous acetylacetonates. In the first two groups its values mostly lie above the enthalpies. On r²SCAN+rVV10's structures the four shares were 4, 8, 50 and 52% in HSE06-D3(BJ); 11, 10, 39 and 46% in rev-vdW-DF2; 43, 42, 41 and 53% in RPBE; 4, 5, 35 and 24% in ωB97M-V.", "Energies are electronic ones, extrapolated to no smearing, with no zero-point, thermal or entropy terms and no spin–orbit coupling. They hold for this slab and coverage, and the slab's size wasn't varied for this case.", "These are differences between minima. No barrier was calculated, nor any decomposition of the ligands, and each gas is the one written molecule, though some would condense or form larger ones."], "doubts": ["An amorphous surface has many unlike sites, and this is one site of one small model."], "values": [{"quantity": "energy to take up the last ligand", "definition": "[the surface with 1 NH₃ on its Hf atom] + NH₃ → [the surface with 2 NH₃ on its Hf atom]", "eV": {"r²SCAN+rVV10": -1.31, "HSE06-D3(BJ)": -1.21, "rev-vdW-DF2": -1.16, "ωB97M-V": -1.29}}, {"quantity": "energy for the atom to leave with its ligands", "definition": "[the surface with 2 NH₃ on its Hf atom] → [the surface without its Hf atom and 4 F] + HfF₄(NH₃)₂", "eV": {"r²SCAN+rVV10": 3.84, "HSE06-D3(BJ)": 3.35, "rev-vdW-DF2": 2.98, "RPBE": 0.77, "ωB97M-V": 3.9}, "agreement": "The 4 methods with dispersion agree on the sign, and span 0.92 eV, or 24% of r²SCAN+rVV10's value. RPBE, without dispersion, has the same sign as r²SCAN+rVV10."}, {"quantity": "energy for the atom to leave as its plain halide", "definition": "[the starting surface] → [the surface without its Hf atom and 4 F] + HfF₄", "eV": {"r²SCAN+rVV10": 3.19, "HSE06-D3(BJ)": 2.64, "rev-vdW-DF2": 2.25, "ωB97M-V": 3.29}}, {"quantity": "energy of the whole removal from this site", "definition": "[the starting surface] + 2 NH₃ → [the surface without its Hf atom and 4 F] + HfF₄(NH₃)₂", "eV": {"r²SCAN+rVV10": 1.15, "HSE06-D3(BJ)": 0.75, "rev-vdW-DF2": 0.47, "ωB97M-V": 1.26}}], "notes": ["With 1 NH₃, 1 of the surface's own F has gone to a new site, and that state's energy includes this, on which the methods can differ much.", "In the search for the surface with 2 NH₃ on its Hf atom, the learned potential met a form 0.45 eV below its own lowest, in which a ligand was no longer bonded to the reacting atom, and which DFT didn't calculate. That form was passed over, so the state may be metastable.", "With 2 NH₃, 1 of the surface's own F has gone to a new site, and that state's energy includes this, on which the methods can differ much."], "states": {"about": "All of these are r²SCAN+rVV10's, unless a key names another method. An atom's number is its place in the cell, and a bonded neighbour is any atom within about 1.3 times the sum of the covalent radii. A slab's gap and edges are those of the whole thin slab at its k-points, surface states and underside included, so they aren't the material's own. Where a molecule has no bound empty level, its LUMO is a state of its box. The dipole is the whole cell's, and is positive where its positive end is on top. Numbers differ from state to state. Positions are those of the reacting atom, its ligands and their bonded neighbours, or of the atoms around a vacancy, with the vacuum along +z.", "each": [{"state": "the starting surface", "formula": "Hf₂₆O₂₆F₅₂", "other_starts_relaxed_by_dft_lie_higher_by_eV": [0.24], "bonded_neighbours_Å": {"Hf59": "F48 1.88, F13 2.02, F25 2.12, F28 2.12, F46 2.13, F42 2.18, O89 2.20"}, "bonds_that_tie_it_to_the_surface_Å": {"Hf59": [2.02, 2.12, 2.12, 2.13, 2.18, 2.2]}, "bader_charges_e": {"Hf59": 2.86}, "gap_eV": {"r²SCAN+rVV10": 4.99, "HSE06-D3(BJ)": 6.2}, "band_edges_from_the_vacuum_eV": {"r²SCAN+rVV10": {"highest_filled": -8.75, "lowest_empty": -3.75}, "HSE06-D3(BJ)": {"highest_filled": -9.54, "lowest_empty": -3.34}}, "dipole_e_Å": -0.16, "positions_Å": "F13 4.50 -0.51 15.27; F25 7.27 -3.07 15.65; F28 6.74 0.88 15.06; F42 4.94 -2.58 16.37; F46 8.11 -1.32 14.35; F48 6.92 -0.79 17.37; Hf59 6.40 -1.14 15.60; O89 5.67 -2.30 13.86"}, {"state": "the surface with 1 NH₃ on its Hf atom", "formula": "Hf₂₆NH₃O₂₆F₅₂", "other_starts_relaxed_by_dft_lie_higher_by_eV": [0.19, 0.38, 0.38, 0.39], "bonded_neighbours_Å": {"Hf59": "F48 1.90, F13 2.02, F28 2.08, F46 2.14, F25 2.18, O89 2.18, N105 2.36"}, "bonds_that_tie_it_to_the_surface_Å": {"Hf59": [2.02, 2.08, 2.14, 2.18, 2.18]}, "ligands'_bonds_to_metal_atoms_Å": ["NH₃: N105–Hf59 2.36"], "rise_from_its_starting_place_Å": 0.15, "bader_charges_e": {"Hf59": 2.83, "N105": -1.16, "sum over the ligands": 0.13}, "gap_eV": {"r²SCAN+rVV10": 5.21, "HSE06-D3(BJ)": 6.48}, "dipole_e_Å": 0.27}, {"state": "the surface with 2 NH₃ on its Hf atom", "formula": "Hf₂₆N₂H₆O₂₆F₅₂", "other_starts_relaxed_by_dft_lie_higher_by_eV": [0.03, 0.25, 0.43, 0.44, 0.53, 0.73], "bonded_neighbours_Å": {"Hf59": "F40 1.91, F25 2.06, F13 2.12, F49 2.24, F11 2.29, O89 2.23, N109 2.36, N105 2.38"}, "bonds_that_tie_it_to_the_surface_Å": {"Hf59": [2.06, 2.12, 2.23, 2.24, 2.29]}, "ligands'_bonds_to_metal_atoms_Å": ["NH₃: N105–Hf59 2.38", "NH₃: N109–Hf59 2.36"], "rise_from_its_starting_place_Å": 0.25, "bader_charges_e": {"Hf59": 2.81, "N105": -1.13, "N109": -1.15, "sum over the ligands": 0.26}, "gap_eV": {"r²SCAN+rVV10": 5.23, "HSE06-D3(BJ)": 6.51}, "band_edges_from_the_vacuum_eV": {"r²SCAN+rVV10": {"highest_filled": -7.77, "lowest_empty": -2.54}, "HSE06-D3(BJ)": {"highest_filled": -8.56, "lowest_empty": -2.06}}, "dipole_e_Å": 0.59, "positions_Å": "F11 4.92 -2.79 16.40; F13 6.70 0.79 15.05; F25 4.50 -0.63 15.34; F40 5.93 -0.67 17.63; F49 8.22 -1.73 14.65; Hf59 6.42 -1.16 15.85; O89 5.81 -2.33 14.06; N105 8.42 -0.26 16.78; H106 8.24 0.07 17.72; H107 8.71 0.55 16.24; H108 9.24 -0.86 16.82; N109 7.43 -3.02 16.89; H110 7.08 -3.92 16.59; H111 7.16 -2.94 17.87; H112 8.45 -3.08 16.85"}, {"state": "NH₃", "formula": "NH₃", "bader_charges_e": {"N1": -1.05}}, {"state": "the surface without its Hf atom and 4 F", "formula": "Hf₂₅O₂₆F₄₈", "other_starts_relaxed_by_dft_lie_higher_by_eV": [0.02, 0.18, 0.25, 0.31], "bonded_neighbours_Å": {"O84": "Hf52 2.00, Hf49 2.10, Hf50 2.25", "F23": "Hf49 1.91", "Hf52": "F45 1.90, F11 2.25, O84 2.00, O91 2.01, O81 2.18, O86 2.30", "F26": "Hf61 1.88", "Hf49": "F23 1.91, F5 2.12, O99 2.01, O85 2.07, O84 2.10, O98 2.19", "Hf61": "F26 1.88, F47 2.04, F34 2.06, F6 2.07, F33 2.09, F9 2.13, F17 2.20", "F44": "Hf70 1.89", "Hf54": "O81 2.01, O96 2.01, O99 2.02, O94 2.08, F24 2.04, F36 2.16"}, "gap_eV": {"r²SCAN+rVV10": 5.14, "HSE06-D3(BJ)": 6.32}, "dipole_e_Å": -0.27, "positions_Å": "F23 4.69 -2.60 16.43; F26 7.35 1.70 15.04; F44 -0.54 -2.48 16.90; Hf49 3.75 -2.59 14.77; Hf52 7.45 -3.10 13.52; Hf54 4.78 -5.40 12.50; Hf61 6.44 1.83 13.40; O84 5.61 -2.37 13.82"}, {"state": "HfF₄(NH₃)₂", "formula": "HfN₂H₆F₄", "bonded_neighbours_Å": {"Hf1": "F5 1.92, F4 1.92, F2 1.95, F3 1.95, N10 2.41, N6 2.41"}, "bader_charges_e": {"Hf1": 2.8, "F2": -0.75, "F3": -0.75, "F4": -0.73, "F5": -0.73, "N6": -1.12, "N10": -1.12}, "homo_lumo_gap_eV": {"r²SCAN+rVV10": 7.5, "HSE06-D3(BJ)": 8.15}, "positions_Å": "Hf1 7.37 8.30 8.68; F2 9.00 9.23 9.21; F3 6.37 7.60 7.16; F4 7.42 6.77 9.83; F5 6.03 9.39 9.53; N6 9.07 7.08 7.47; H7 8.79 6.82 6.53; H8 9.18 6.23 8.00; H9 9.97 7.54 7.44; N10 7.43 10.15 7.12; H11 6.70 10.77 7.44; H12 7.22 9.90 6.17; H13 8.30 10.67 7.14"}, {"state": "HfF₄", "formula": "HfF₄", "bonded_neighbours_Å": {"Hf1": "F5 1.89, F2 1.89, F4 1.89, F3 1.89"}, "bader_charges_e": {"Hf1": 2.78, "F5": -0.69}}]}, "run_times": ["r²SCAN+rVV10 relaxation in our DFT code, with the learned potential PET-MAD choosing the steps, 26 runs (99 to 112 atoms): 48 to 323 s each on 16 vCPUs (AMD EPYC, AMD EPYC 9755, Intel Xeon, Intel Xeon 6975P-C).", "r²SCAN+rVV10 single point in our DFT code, with a search for lower electronic states, 26 runs (99 to 112 atoms): 113 to 508 s each on 16 vCPUs (AMD EPYC, AMD EPYC 9755, Intel Xeon, Intel Xeon 6975P-C).", "search for low forms with the learned potential PET-MAD and D3(BJ), 7 runs (99 to 112 atoms): 1,469 to 4,129 s each on 16 vCPUs (AMD EPYC).", "search for low forms with the learned potential PET-MAD and D3(BJ) (104 atoms): 1,740 s on 32 vCPUs (AMD EPYC).", "rev-vdW-DF2 single point in our DFT code, with a search for lower electronic states, 5 runs (99 to 112 atoms): 53 to 196 s each on 16 vCPUs (AMD EPYC, AMD EPYC 9755, Intel Xeon).", "RPBE single point in our DFT code, with a search for lower electronic states, 5 runs (99 to 112 atoms): 50 to 140 s each on 16 vCPUs (AMD EPYC, AMD EPYC 9755, Intel Xeon).", "HSE06-D3(BJ) single point in our DFT code, with a search for lower electronic states, 3 runs (104 to 112 atoms): 24 s each on one H100.", "ωB97M-V single point in our DFT code, with a search for lower electronic states, 3 runs (104 to 112 atoms): 55 to 68 s each on one H100.", "search for a molecule's low forms with the learned potential OrbMol-v2, 3 runs (5 to 13 atoms): 16 to 19 s each on 8 vCPUs (AMD EPYC, Intel Xeon).", "r²SCAN+rVV10 relaxation of a molecule in our DFT code, with the learned potential OrbMol-v2 choosing the steps, 3 runs (4 to 13 atoms): 15 to 47 s each on 16 vCPUs (AMD EPYC).", "r²SCAN+rVV10 single point of a molecule in our DFT code, with a search for lower electronic states, 3 runs (4 to 13 atoms): 36 to 57 s each on 8 vCPUs (AMD EPYC).", "rev-vdW-DF2 single point of a molecule in our DFT code, with a search for lower electronic states, 3 runs (4 to 13 atoms): 22 to 82 s each on 8 vCPUs (AMD EPYC).", "RPBE single point of a molecule in our DFT code, with a search for lower electronic states, 3 runs (4 to 13 atoms): 11 to 29 s each on 8 vCPUs (AMD EPYC, Intel Xeon).", "HSE06-D3(BJ) single point of a molecule in our DFT code, with a search for lower electronic states (4 atoms): 23 s on 8 vCPUs (AMD EPYC).", "ωB97M-V single point of a molecule in our DFT code, with a search for lower electronic states (4 atoms): 68 s on 8 vCPUs (AMD EPYC).", "HSE06-D3(BJ) single point in our DFT code, with a search for lower electronic states, 2 runs (99 atoms): 599 to 848 s each on 16 vCPUs (AMD EPYC, Intel Xeon).", "ωB97M-V single point in our DFT code, with a search for lower electronic states, 2 runs (99 atoms): 1,665 to 1,842 s each on 16 vCPUs (AMD EPYC).", "HSE06-D3(BJ) single point of a molecule in our DFT code, with a search for lower electronic states, 2 runs (5 to 13 atoms): 9 to 11 s each on one H200.", "ωB97M-V single point of a molecule in our DFT code, with a search for lower electronic states (13 atoms): 24 s on one H200.", "ωB97M-V single point of a molecule in our DFT code, with a search for lower electronic states (5 atoms): 17 s on one H100."]}